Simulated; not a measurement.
{"material": "Ir(001) on V-ended VB₂(0001) (aluminium diboride structure)", "family": "metal films on borides", "design": {"metal": "Ir(001)", "substrate": "VB2(0001):V"}, "interface": "Ir(001) on V-ended VB₂(0001) (aluminium diboride structure)", "metal_structure": "fcc", "model": "A clean film on a clean face, at 0 K. It is strained to a common cell with at least six of its atoms to a layer, and never to a smaller one or a multiple of that, even where the two lattices match, so it usually meets the face at many different sites. The work of adhesion is the work to part them, or twice the metal's surface energy if that is less. The contact angle follows from it by the Young–Dupré equation.", "method": "r²SCAN+rVV10 with PAW at 450 eV, in the DFT code. The learned potential PET-MAD searched for the face's reconstruction and the film's placing, and DFT relaxed the lowest that it found, with the ceramic's lower half held and the film's outer layers rigid. There is no dipole correction. Each material's crystal and surface energy, and an insulator's band edges, were calculated once beforehand, and aren't among this design's timed runs.", "check_against_measurements": {"summary": "The work of adhesion was compared with published wetting, mostly read at second hand (Samsonov 1973, Passerone 2006 and 2007, and others). Nearly all is of liquid drops, whose works were divided by 0.78, the median ratio of the liquids' measured tensions to the calculated surface energies. On 18 pairs, changes were 1.21 J/m² off, against 1.36 for predicting none. All 18 were calculated to wet fully, though 13 were measured at over 90°, perhaps on oxidised faces. Each value is then twice the metal's surface energy, whatever the substrate. With one disputed pair, Cu on TiB₂, the method is no better than predicting no change. The height is unchecked. Those pairs are all on TiB₂, ZrB₂ and HfB₂, so the other borides are unchecked, as are films of Sb, Bi and compounds.", "properties": {"work of adhesion": {"bar": "missed, with an error in a change of 1.21 J/m² where at most 0.45 was allowed, and 55% of signs right where 80% were needed", "least_change_taken_as_resolved": "1.3 J/m²"}}}, "known_limit": "The work to part is the strained film's, while the metal's surface energy is the unstrained one. The contact angle, the cap on the work of adhesion and any interface energy therefore mix the two, and may be biased where the strain changes the film's area by over 5%, as it does in this cell. The size of that bias wasn't calculated.", "work_of_adhesion_J_per_m2": 7.11, "work_to_part_J_per_m2": 7.18, "work_to_part_before_sides_relax_J_per_m2": 7.45, "work_to_part_by_PET_MAD_J_per_m2": 6.62, "contact_angle_degrees": 0, "metal_surface_energy_J_per_m2": 3.55, "ceramic_surface_energy_mean_of_both_faces_J_per_m2": 3.79, "first_layer_above_highest_ceramic_atom_angstrom": 2.0, "first_layer_to_nearest_ceramic_atom": {"Ir–B": {"least_angstrom": 3.51, "mean_angstrom": 3.54}, "Ir–V": {"least_angstrom": 2.47, "mean_angstrom": 2.5}}, "area_angstrom2": 69.4, "film_principal_strains": [-0.0097, -0.047], "angle_as_laid_between_film_shortest_in_plane_bond_and_face_shortest_repeat_degrees": 0.0, "k_mesh": [5, 2, 1], "structure_relaxed_by_PET_MAD": {"cell_angstrom": [[0.0, 5.167, 0.0], [-13.425, 2.584, 0.0], [0.0, 0.0, 26.397]], "elements": ["B", "B", "B", "B", "B", "B", "B", "B", "B", "B", "B", "B", "B", "B", "B", "B", "B", "B", "V", "V", "V", "V", "V", "V", "V", "V", "V", "B", "B", "B", "B", "B", "B", "B", "B", "B", "B", "B", "B", "B", "B", "B", "B", "B", "B", "V", "V", "V", "V", "V", "V", "V", "V", "V", "B", "B", "B", "B", "B", "B", "B", "B", "B", "B", "B", "B", "B", "B", "B", "B", "B", "B", "V", "V", "V", "V", "V", "V", "V", "V", "V", "Ir", "Ir", "Ir", "Ir", "Ir", "Ir", "Ir", "Ir", "Ir", "Ir", "Ir", "Ir", "Ir", "Ir", "Ir", "Ir", "Ir", "Ir", "Ir", "Ir", "Ir", "Ir", "Ir", "Ir", "Ir", "Ir", "Ir", "Ir", "Ir", "Ir", "Ir", "Ir", "Ir", "Ir", "Ir", "Ir", "Ir", "Ir", "Ir", "Ir"], "positions_angstrom": [[-10.442, 4.307, 5.5], [-11.934, 6.89, 5.5], [-7.458, 4.307, 5.5], [-8.95, 1.723, 5.5], [-4.475, 4.307, 5.5], [-5.967, 1.723, 5.5], [0.0, 1.723, 5.5], [-1.492, 4.307, 5.5], [-2.983, 1.723, 5.5], [-8.95, 3.446, 5.5], [-10.442, 6.029, 5.5], [-5.967, 3.446, 5.5], [-7.458, 6.029, 5.5], [-2.983, 3.446, 5.5], [-4.475, 0.862, 5.5], [-11.934, 3.446, 5.5], [-13.425, 6.029, 5.5], [-1.492, 0.862, 5.5], [-10.442, 2.584, 7.028], [-11.934, 5.168, 7.028], [-7.459, 2.584, 7.028], [-8.95, 5.168, 7.028], [-4.475, 2.584, 7.028], [-5.967, 5.168, 7.028], [-0.0, 0.0, 7.028], [-1.492, 2.584, 7.028], [-2.984, 5.168, 7.028], [-10.442, 4.306, 8.507], [-11.934, 6.89, 8.507], [-7.459, 4.306, 8.507], [-8.95, 1.722, 8.507], [-4.475, 4.306, 8.507], [-5.967, 1.722, 8.507], [0.0, 1.722, 8.507], [-1.492, 4.306, 8.507], [-2.983, 1.722, 8.507], [-8.95, 3.445, 8.507], [-10.442, 6.029, 8.507], [-5.967, 3.445, 8.507], [-7.459, 6.029, 8.507], [-2.983, 3.445, 8.507], [-4.475, 0.861, 8.507], [-11.934, 3.445, 8.507], [-0.0, 3.445, 8.507], [-1.492, 0.861, 8.507], [-10.443, 2.584, 10.012], [-11.932, 5.168, 10.0], [-7.46, 2.584, 10.01], [-8.947, 5.168, 10.005], [-4.477, 2.584, 10.003], [-5.964, 5.168, 10.01], [0.0, 0.0, 10.011], [-1.492, 2.584, 10.0], [-2.982, 5.168, 10.011], [-10.439, 4.307, 11.543], [-11.936, 6.892, 11.525], [-7.452, 4.308, 11.54], [-8.955, 6.892, 11.533], [-4.469, 4.308, 11.53], [-5.97, 1.724, 11.541], [0.001, 1.723, 11.541], [-1.489, 4.309, 11.524], [-2.984, 1.724, 11.542], [-8.955, 3.445, 11.534], [-10.439, 6.029, 11.542], [-5.97, 3.445, 11.541], [-7.453, 6.029, 11.54], [-2.984, 3.446, 11.542], [-4.469, 6.028, 11.53], [-11.936, 3.444, 11.526], [0.001, 3.446, 11.541], [-1.49, 0.86, 11.525], [-10.482, 2.584, 13.016], [-11.92, 5.168, 12.948], [-7.511, 2.584, 12.995], [-8.907, 5.169, 12.972], [-4.505, 2.584, 12.964], [-5.908, 5.169, 13.001], [-0.003, 5.168, 13.024], [-1.498, 2.584, 12.946], [-2.948, 5.168, 13.019], [-1.378, 6.446, 15.035], [-1.378, 9.062, 15.036], [-4.065, 9.058, 15.047], [-6.749, 9.048, 15.058], [-9.431, 9.035, 15.051], [-12.117, 9.03, 15.035], [-4.064, 6.45, 15.047], [-6.748, 6.461, 15.059], [-9.431, 11.641, 15.052], [-12.117, 11.645, 15.038], [-0.041, 5.171, 17.047], [-0.033, 7.754, 16.983], [-2.749, 7.754, 16.988], [-5.452, 7.754, 17.006], [-8.137, 7.754, 17.031], [-10.807, 7.754, 17.042], [-2.7, 10.338, 17.042], [-5.365, 10.338, 17.033], [-8.046, 10.338, 17.012], [-10.744, 10.338, 16.99], [-1.38, 6.463, 18.98], [-1.38, 9.047, 18.98], [-4.065, 9.047, 18.98], [-6.75, 9.047, 18.98], [-9.435, 9.047, 18.98], [-12.12, 9.047, 18.98], [-4.065, 6.463, 18.98], [-6.75, 6.463, 18.98], [-9.435, 11.63, 18.98], [-12.12, 11.63, 18.98], [-0.037, 5.171, 20.898], [-0.037, 7.755, 20.898], [-2.722, 7.755, 20.898], [-5.408, 7.755, 20.898], [-8.093, 7.755, 20.898], [-10.778, 7.755, 20.898], [-2.722, 10.338, 20.898], [-5.408, 10.338, 20.898], [-8.093, 10.338, 20.898], [-10.778, 10.338, 20.898]]}, "structure_relaxed_by_DFT": {"cell_angstrom": [[0.0, 5.167, 0.0], [-13.425, 2.584, 0.0], [0.0, 0.0, 26.397]], "elements": ["B", "B", "B", "B", "B", "B", "B", "B", "B", "B", "B", "B", "B", "B", "B", "B", "B", "B", "V", "V", "V", "V", "V", "V", "V", "V", "V", "B", "B", "B", "B", "B", "B", "B", "B", "B", "B", "B", "B", "B", "B", "B", "B", "B", "B", "V", "V", "V", "V", "V", "V", "V", "V", "V", "B", "B", "B", "B", "B", "B", "B", "B", "B", "B", "B", "B", "B", "B", "B", "B", "B", "B", "V", "V", "V", "V", "V", "V", "V", "V", "V", "Ir", "Ir", "Ir", "Ir", "Ir", "Ir", "Ir", "Ir", "Ir", "Ir", "Ir", "Ir", "Ir", "Ir", "Ir", "Ir", "Ir", "Ir", "Ir", "Ir", "Ir", "Ir", "Ir", "Ir", "Ir", "Ir", "Ir", "Ir", "Ir", "Ir", "Ir", "Ir", "Ir", "Ir", "Ir", "Ir", "Ir", "Ir", "Ir", "Ir"], "positions_angstrom": [[-10.442, 4.307, 5.5], [-11.934, 6.89, 5.5], [-7.458, 4.307, 5.5], [-8.95, 1.723, 5.5], [-4.475, 4.307, 5.5], [-5.967, 1.723, 5.5], [0.0, 1.723, 5.5], [-1.492, 4.307, 5.5], [-2.983, 1.723, 5.5], [-8.95, 3.446, 5.5], [-10.442, 6.029, 5.5], [-5.967, 3.446, 5.5], [-7.458, 6.029, 5.5], [-2.983, 3.446, 5.5], [-4.475, 0.862, 5.5], [-11.934, 3.446, 5.5], [-13.425, 6.029, 5.5], [-1.492, 0.862, 5.5], [-10.442, 2.584, 7.028], [-11.934, 5.168, 7.028], [-7.459, 2.584, 7.028], [-8.95, 5.168, 7.028], [-4.475, 2.584, 7.028], [-5.967, 5.168, 7.028], [-0.0, 0.0, 7.028], [-1.492, 2.584, 7.028], [-2.984, 5.168, 7.028], [-10.442, 4.306, 8.507], [-11.934, 6.89, 8.507], [-7.459, 4.306, 8.507], [-8.95, 1.722, 8.507], [-4.475, 4.306, 8.507], [-5.967, 1.722, 8.507], [0.0, 1.722, 8.507], [-1.492, 4.306, 8.507], [-2.983, 1.722, 8.507], [-8.95, 3.445, 8.507], [-10.442, 6.029, 8.507], [-5.967, 3.445, 8.507], [-7.459, 6.029, 8.507], [-2.983, 3.445, 8.507], [-4.475, 0.861, 8.507], [-11.934, 3.445, 8.507], [0.0, 3.445, 8.507], [-1.492, 0.861, 8.507], [-10.445, 2.584, 10.016], [-11.932, 5.167, 10.006], [-7.463, 2.584, 10.016], [-8.947, 5.167, 10.012], [-4.479, 2.584, 10.011], [-5.963, 5.167, 10.017], [-0.001, -0.0, 10.014], [-1.493, 2.584, 10.005], [-2.982, 5.167, 10.015], [-10.438, 4.304, 11.538], [-11.938, 6.893, 11.523], [-7.451, 4.306, 11.536], [-8.959, 6.891, 11.531], [-4.468, 4.308, 11.529], [-5.976, 1.722, 11.538], [-0.0, 1.719, 11.535], [-1.49, 4.309, 11.521], [-2.989, 1.72, 11.538], [-8.96, 3.443, 11.531], [-10.438, 6.03, 11.538], [-5.976, 3.444, 11.538], [-7.451, 6.028, 11.536], [-2.988, 3.446, 11.537], [-4.469, 6.026, 11.529], [-11.939, 3.441, 11.523], [-0.0, 3.447, 11.535], [-1.49, 0.857, 11.521], [-10.5, 2.584, 13.004], [-11.918, 5.167, 12.913], [-7.528, 2.584, 12.973], [-8.901, 5.166, 12.943], [-4.519, 2.583, 12.934], [-5.898, 5.166, 12.982], [-0.008, 5.167, 13.013], [-1.503, 2.583, 12.91], [-2.936, 5.166, 13.008], [-1.378, 6.449, 15.004], [-1.379, 9.054, 15.004], [-4.064, 9.05, 15.019], [-6.749, 9.044, 15.03], [-9.436, 9.039, 15.023], [-12.12, 9.034, 15.007], [-4.062, 6.453, 15.019], [-6.749, 6.459, 15.029], [-9.436, 11.632, 15.022], [-12.12, 11.637, 15.006], [-0.04, 5.168, 16.997], [-0.033, 7.752, 16.967], [-2.744, 7.752, 16.97], [-5.449, 7.752, 16.976], [-8.138, 7.751, 16.982], [-10.808, 7.752, 16.991], [-2.696, 10.335, 16.993], [-5.362, 10.336, 16.984], [-8.046, 10.335, 16.977], [-10.748, 10.335, 16.972], [-1.379, 6.46, 18.95], [-1.379, 9.044, 18.95], [-4.064, 9.044, 18.95], [-6.749, 9.044, 18.95], [-9.434, 9.044, 18.95], [-12.119, 9.044, 18.95], [-4.064, 6.46, 18.95], [-6.749, 6.46, 18.95], [-9.434, 11.627, 18.95], [-12.119, 11.627, 18.95], [-0.036, 5.168, 20.867], [-0.036, 7.752, 20.867], [-2.721, 7.752, 20.867], [-5.406, 7.752, 20.867], [-8.092, 7.752, 20.867], [-10.777, 7.752, 20.867], [-2.721, 10.336, 20.867], [-5.406, 10.336, 20.867], [-8.092, 10.336, 20.867], [-10.777, 10.336, 20.867]]}, "work_of_adhesion_is_capped": "The calculated work to part is larger than the metal's own work of cohesion, so the work of adhesion is the latter. The work to part is the interface's, and a margin of under about 0.1 J/m² doesn't settle which would break first.", "run_times": ["search of a film's placings with PET-MAD (121 atoms): 44 s on 16 vCPUs (AMD EPYC).", "r²SCAN+rVV10 relaxation of a slab, 5 runs (40 to 121 atoms): 40 to 184 s each on 16 vCPUs (AMD EPYC, Intel Xeon)."]}